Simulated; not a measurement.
{"formula": "KMnO2", "space_group": "P2_1/m", "property": "band gap", "method": {"name": "HSE06, without phonons or spin–orbit coupling", "program": "dft", "known_error": "In our tests on 44 magnetic insulators of 3d metals, HSE06 missed the measured gap, mostly an edge of absorption, by 0.7 eV on average, and was usually too wide."}, "notes": ["Excitations within a partly filled d shell can absorb light far below this gap.", "Coordinates of k are in the reciprocal axes of the conventional cell.", "The remaining notes are on the crystal's structure and ground state.", "r²SCAN+U can choose the wrong magnetic order, or give one to a crystal that really has none."], "caution": "The crystal's structure or ground state is in some doubt; see the notes after the results.", "structure": {"cell": {"a": 6.239, "b": 11.32, "c": 10.107, "beta": 94.68}, "sites": [["K", "2e", 0.0767, 0.25, 0.178], ["K", "2e", 0.8325, 0.25, 0.5758], ["K", "4f", 0.0636, 0.6054, 0.1166], ["K", "4f", 0.1874, 0.0361, 0.4137], ["Mn", "2e", 0.3588, 0.25, 0.7201], ["Mn", "2e", 0.6214, 0.25, 0.272], ["Mn", "4f", 0.3637, 0.001, 0.7303], ["Mn", "4f", 0.4857, 0.1251, 0.0108], ["O", "2e", 0.2955, 0.25, 0.9452], ["O", "2e", 0.687, 0.25, 0.0547], ["O", "4f", 0.1646, 0.1213, 0.6691], ["O", "4f", 0.1921, 0.6276, 0.6587], ["O", "4f", 0.3078, 0.5018, 0.9424], ["O", "4f", 0.4235, 0.1222, 0.2289], ["O", "4f", 0.4318, 0.6263, 0.2666]], "relaxed_in": "r²SCAN+U (U = 1.7 eV on Mn)", "starting_structure": "a calculated one from the Materials Project"}, "values": {"band_gap_eV": 3.92, "gap_type": "direct", "valence_top_at": "Γ", "conduction_bottom_at": "Γ", "least_direct_gap_eV": 3.92, "sizes_of_the_largest_moments_within_atomic_spheres_μB": {"Mn": 3.29}}, "ground_state": {"method": "r²SCAN+U", "program": "dft", "energy_above_hull_meV_per_atom": 0, "band_gap_eV": 2.54, "magnetic_order": "ferrimagnetic"}, "notes_on_the_results": {"notes": ["Both edges belong to the spin of the negative moments.", "The valence bands are as high at the zone-boundary point k = (0, 0, 0.5), to within 0.01 eV.", "The remaining notes are on the crystal's structure and ground state.", "Its opposed Mn moments are equal, as in an antiferromagnet, and it counts as ferrimagnetic only because no symmetry relates their sites.", "In its magnetic order, a distortion shifts atoms by up to 0.02 Å, which is averaged out in the structure that is given."]}, "run_times": {"this_property": ["HSE06 single point with band energies (48 atoms, 12 k-points, bands at 8 k-points, spin-polarised): 2.8 min on 32 vCPUs (Intel Xeon)."]}}